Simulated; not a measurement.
{"pair": "Ba–Ir", "atomic_numbers": [56, 77], "series": ["Short-range repulsion between Ba and another atom", "Short-range repulsion between Ir and another atom"], "about": "The energy of two neutral atoms as they're pushed together, over that of the separate atoms in the same method. It sets how an ion scatters and slows in plasma etching, sputtering and implantation. Each value is that of the lowest electronic state found with the nuclei at rest. A real collision can be too fast to stay in that state, and can eject electrons, and in a solid the neighbours change the last few eV.", "method": "All-electron calculations in PySCF, spin-unrestricted, with scalar relativity (spin-free X2C), Gaussian nuclei, density fitting and no spin–orbit coupling. The basis is Dyall's uncontracted all-electron triple-zeta one, to which we added even-tempered diffuse functions, and d and f functions in its gaps. It has no counterpoise correction. Of the functionals, r²SCAN is the main one, and only ωB97M-V has a term for dispersion.", "search": "At each distance r²SCAN searched the spins and the numbers of filled σ, π, δ and φ orbitals, in the like double-zeta basis, with real orbitals and the symmetry C2v. It moved one electron at a time, tried the neighbouring distances' configurations and orbitals, and tried opposite spins on the two atoms. The other methods ranked up to twelve of its configurations within 2 eV of its lowest, in that basis. Its own lowest few and each of theirs were then run in the triple-zeta basis, where each method gives its lowest. They all start from r²SCAN's orbitals, so they can miss a state that it puts higher or lacks, as where Hartree–Fock would part the two spins further, or slide into another of the same symmetry. No solution's stability was tested, so one may be a saddle point, and too high. For each free atom, up to eight within 2 eV were run in every method. A d-block atom was also run from every high-spin filling of its s and d orbitals, and of their hybrids. Under about 100 eV, Hartree–Fock then made a like search of its own for the pair, and gives the lower of its two results. MP2 and CCSD(T) weren't run on that search's states.", "correlated_methods": "CCSD(T) is unrestricted MP2 in the triple-zeta basis, plus the difference between CCSD(T) and MP2 in the double-zeta one, without its highest empty orbitals. For the pair it's the lowest over the configurations that are lowest in r²SCAN, ωB97M-V or MP2. A run with an amplitude over 0.6 has broken down, and isn't counted, for the pair or for an atom. CCSD(T) also needs the same Hartree–Fock determinant in both bases. So under 100 eV it isn't given where a jump in the difference between their MP2 correlation energies suggests otherwise, as at about 0.2% of points. MP2 and CCSD(T) correlate the outer 19 of the 133 electrons, and are given only at distances where a gap still lies between those and the rest. In MP2 tests of four heavy pairs that freeze shallow shells, that raised the repulsion by up to 4% at 20 to 110 eV, and by up to 16% at a few eV.", "formulas": "ZBL, Kr–C and Molière aren't calculations of this pair. They're the general screened Coulomb formulas that simulators of sputtering and implantation use, with the last two on Firsov's screening length, as in SDTrimSP's manual (Mutzke et al., report IPP 2019-02).", "numerical_checks": "A sample of 89 pairs was searched again, about twice as widely. Atoms with open d shells are the hardest to search, and there is one such atom in 39 of those pairs, and two in 14. Of the sample's 1845 distances, the second search was over 0.05 eV lower at 5 (at worst by 0.08 eV, for Mg–La at 2.2 Å, or 4% of its energy of 2.11 eV), and the first at 4 (at worst by 0.12 eV, for Br–Zr at 2 Å, or 7.1% of its energy of -1.67 eV). At 24 test geometries of 12 pairs, a much finer grid, exact integrals on the same density, and dropping fewer nearly dependent functions each moved r²SCAN's repulsion by at most 0.004 eV, and at most 0.7%.", "lab_check": "This sort of pair hasn't been checked against measurements, which we have only for pairs of noble gases. Pairs of noble gases missed our check against 26 curves of 14 pairs, which were fitted to the scattering of fast beams between 1954 and 1974, and mostly come from one review (Leonas, Sov. Phys. Usp. 15, 266 (1973)). At the middles of those curves, from 0.4 to 78 eV, r²SCAN's closest approach is off by a mean 5.4% (the mark was 5%, the signed mean is +3.7% and the worst 13%), CCSD(T)'s by 5.4% and the ZBL formula's by 9.7%. In its changes between pairs, of a mean 0.61 Å, r²SCAN is off by 21% (the mark was a third), with the right sign in 219 of the 222 over 0.1 Å.", "doubts": ["All the methods lack spin–orbit coupling, which is strong in Ir. In rough tests of six pairs with W, Pt, Pb or Bi (smeared r²SCAN without spin, in the double-zeta basis), it raised the repulsion by 8 to 48% at 2 to 5 eV, and moved it by up to 5% near 35 eV, and by at most 0.6% over 200 eV. So the last few eV are probably too low, and the free atom's spin needn't be the real one's.", "Some of these results are doubtful; see the notes after them."], "free_atoms_in_r²SCAN": {"Ba": {"spin": 0, "highest_filled_level_eV": -3.21}, "Ir": {"spin": 3, "highest_filled_level_eV": -5.71}}, "energies_eV": [{"distance_Å": 0.4, "r²SCAN": 8978.5, "LDA": 8957.2, "PBE0": 8973.8, "ωB97M-V": 8978.4, "Hartree–Fock": 8989.4, "ZBL": 10115.8, "Kr–C": 8708.1, "Molière": 10617.9}, {"distance_Å": 0.45, "r²SCAN": 6258.2, "LDA": 6241.2, "PBE0": 6255.7, "ωB97M-V": 6259.8, "Hartree–Fock": 6270.8, "MP2": 6266.2, "CCSD(T)": 6267.3, "ZBL": 7112.0, "Kr–C": 6038.5, "Molière": 7645.4}, {"distance_Å": 0.5, "r²SCAN": 4516.1, "LDA": 4501.2, "PBE0": 4514.7, "ωB97M-V": 4518.4, "Hartree–Fock": 4531.5, "MP2": 4525.8, "CCSD(T)": 4527.2, "ZBL": 5115.5, "Kr–C": 4283.2, "Molière": 5587.1}, {"distance_Å": 0.6, "r²SCAN": 2501.3, "LDA": 2488.7, "PBE0": 2501.1, "ωB97M-V": 2504.3, "Hartree–Fock": 2520.5, "MP2": 2513.4, "CCSD(T)": 2515.0, "ZBL": 2790.0, "Kr–C": 2273.0, "Molière": 3079.8}, {"distance_Å": 0.7, "r²SCAN": 1436.8, "LDA": 1426.8, "PBE0": 1437.8, "ωB97M-V": 1440.2, "Hartree–Fock": 1457.0, "MP2": 1446.0, "CCSD(T)": 1449.3, "ZBL": 1604.4, "Kr–C": 1271.8, "Molière": 1749.0}, {"distance_Å": 0.8, "r²SCAN": 858.8, "LDA": 850.7, "PBE0": 859.9, "ωB97M-V": 861.8, "Hartree–Fock": 875.1, "MP2": 866.5, "CCSD(T)": 869.2, "ZBL": 960.0, "Kr–C": 738.7, "Molière": 1014.5}, {"distance_Å": 0.9, "r²SCAN": 530.9, "LDA": 523.6, "PBE0": 531.6, "ωB97M-V": 533.3, "Hartree–Fock": 545.1, "MP2": 537.4, "CCSD(T)": 539.2, "ZBL": 593.1, "Kr–C": 440.6, "Molière": 597.9}, {"distance_Å": 1.0, "r²SCAN": 329.6, "LDA": 323.7, "PBE0": 330.3, "ωB97M-V": 331.8, "Hartree–Fock": 342.4, "MP2": 333.7, "CCSD(T)": 336.0, "ZBL": 376.4, "Kr–C": 267.9, "Molière": 356.7}, {"distance_Å": 1.1, "r²SCAN": 204.6, "LDA": 200.0, "PBE0": 205.3, "ωB97M-V": 206.4, "Hartree–Fock": 215.0, "MP2": 207.7, "CCSD(T)": 209.6, "ZBL": 244.7, "Kr–C": 165.3, "Molière": 215.0}, {"distance_Å": 1.2, "r²SCAN": 126.8, "LDA": 123.1, "PBE0": 127.4, "ωB97M-V": 128.3, "Hartree–Fock": 135.2, "MP2": 128.9, "CCSD(T)": 130.5, "ZBL": 162.5, "Kr–C": 103.1, "Molière": 130.7}, {"distance_Å": 1.3, "r²SCAN": 77.99, "LDA": 75.03, "PBE0": 78.54, "ωB97M-V": 79.37, "Hartree–Fock": 85.22, "MP2": 79.34, "CCSD(T)": 80.9, "ZBL": 110.0, "Kr–C": 64.85, "Molière": 79.98}, {"distance_Å": 1.4, "r²SCAN": 47.12, "LDA": 44.63, "PBE0": 47.65, "ωB97M-V": 48.42, "Hartree–Fock": 53.57, "MP2": 47.92, "CCSD(T)": 49.45, "ZBL": 75.81, "Kr–C": 41.08, "Molière": 49.24}, {"distance_Å": 1.5, "r²SCAN": 27.41, "LDA": 25.25, "PBE0": 27.93, "ωB97M-V": 28.66, "Hartree–Fock": 33.36, "MP2": 27.8, "CCSD(T)": 29.33, "ZBL": 53.07, "Kr–C": 26.17, "Molière": 30.47}, {"distance_Å": 1.6, "r²SCAN": 14.8, "LDA": 12.87, "PBE0": 15.31, "ωB97M-V": 16.03, "Hartree–Fock": 20.43, "MP2": 14.89, "CCSD(T)": 16.42, "ZBL": 37.68, "Kr–C": 16.76, "Molière": 18.94}, {"distance_Å": 1.8, "r²SCAN": 1.831, "LDA": 0.196, "PBE0": 2.356, "ωB97M-V": 3.052, "Hartree–Fock": 7.153, "MP2": 1.542, "CCSD(T)": 3.084, "ZBL": 19.68, "Kr–C": 6.95, "Molière": 7.401}, {"distance_Å": 2.0, "r²SCAN": -2.785, "LDA": -4.272, "PBE0": -2.242, "ωB97M-V": -1.555, "Hartree–Fock": 2.458, "MP2": -3.287, "CCSD(T)": -1.749, "ZBL": 10.68, "Kr–C": 2.92, "Molière": 2.928}, {"distance_Å": 2.2, "r²SCAN": -3.878, "LDA": -5.29, "PBE0": -3.329, "ωB97M-V": -2.648, "Hartree–Fock": 1.032, "MP2": -4.374, "CCSD(T)": -2.949, "ZBL": 5.963, "Kr–C": 1.239, "Molière": 1.17}], "closest_approach": {"about": "The turning point of a head-on collision with that energy in the centre-of-mass frame, by interpolating each method's energies.", "values": [{"energy_eV": 1, "distance_Å": {"r²SCAN": 1.824, "LDA": 1.778, "PBE0": 1.84, "ωB97M-V": 1.862, "MP2": 1.815, "CCSD(T)": 1.861, "ZBL": 2.853, "Kr–C": 2.25, "Molière": 2.234}, "formulas'_errors_in_%_of_r²SCAN's_distance": {"ZBL": 56.4, "Kr–C": 23.4, "Molière": 22.5}, "of_the_methods_but_Hartree–Fock": {"spread_in_%_of_r²SCAN's_distance": 4.6, "against_ZBL": "all stop the atoms closer together"}}, {"energy_eV": 3, "distance_Å": {"r²SCAN": 1.77, "LDA": 1.734, "PBE0": 1.783, "ωB97M-V": 1.801, "Hartree–Fock": 1.96, "MP2": 1.765, "CCSD(T)": 1.802, "ZBL": 2.445, "Kr–C": 1.994, "Molière": 1.995}, "formulas'_errors_in_%_of_r²SCAN's_distance": {"ZBL": 38.1, "Kr–C": 12.6, "Molière": 12.7}, "of_the_methods_but_Hartree–Fock": {"spread_in_%_of_r²SCAN's_distance": 3.9, "against_ZBL": "all stop the atoms closer together"}}, {"energy_eV": 10, "distance_Å": {"r²SCAN": 1.654, "LDA": 1.631, "PBE0": 1.66, "ωB97M-V": 1.669, "Hartree–Fock": 1.737, "MP2": 1.653, "CCSD(T)": 1.673, "ZBL": 2.022, "Kr–C": 1.717, "Molière": 1.736}, "formulas'_errors_in_%_of_r²SCAN's_distance": {"ZBL": 22.3, "Kr–C": 3.8, "Molière": 5.0}, "of_the_methods_but_Hartree–Fock": {"spread_in_%_of_r²SCAN's_distance": 2.5, "against_ZBL": "all stop the atoms closer together"}}, {"energy_eV": 30, "distance_Å": {"r²SCAN": 1.484, "LDA": 1.471, "PBE0": 1.487, "ωB97M-V": 1.492, "Hartree–Fock": 1.522, "MP2": 1.487, "CCSD(T)": 1.496, "ZBL": 1.669, "Kr–C": 1.47, "Molière": 1.503}, "formulas'_errors_in_%_of_r²SCAN's_distance": {"ZBL": 12.4, "Kr–C": -1.0, "Molière": 1.3}, "of_the_methods_but_Hartree–Fock": {"spread_in_%_of_r²SCAN's_distance": 1.7, "against_ZBL": "all stop the atoms closer together"}}, {"energy_eV": 100, "distance_Å": {"r²SCAN": 1.249, "LDA": 1.242, "PBE0": 1.25, "ωB97M-V": 1.252, "Hartree–Fock": 1.265, "MP2": 1.253, "CCSD(T)": 1.256, "ZBL": 1.325, "Kr–C": 1.206, "Molière": 1.254}, "formulas'_errors_in_%_of_r²SCAN's_distance": {"ZBL": 6.1, "Kr–C": -3.4, "Molière": 0.4}, "of_the_methods_but_Hartree–Fock": {"spread_in_%_of_r²SCAN's_distance": 1.1, "against_ZBL": "all stop the atoms closer together"}}, {"energy_eV": 300, "distance_Å": {"r²SCAN": 1.02, "LDA": 1.016, "PBE0": 1.02, "ωB97M-V": 1.021, "Hartree–Fock": 1.028, "MP2": 1.022, "CCSD(T)": 1.024, "ZBL": 1.052, "Kr–C": 0.977, "Molière": 1.034}, "formulas'_errors_in_%_of_r²SCAN's_distance": {"ZBL": 3.2, "Kr–C": -4.2, "Molière": 1.4}, "of_the_methods_but_Hartree–Fock": {"spread_in_%_of_r²SCAN's_distance": 0.8, "against_ZBL": "all stop the atoms closer together"}}, {"energy_eV": 1000, "distance_Å": {"r²SCAN": 0.77, "LDA": 0.768, "PBE0": 0.77, "ωB97M-V": 0.77, "Hartree–Fock": 0.773, "MP2": 0.771, "CCSD(T)": 0.772, "ZBL": 0.792, "Kr–C": 0.744, "Molière": 0.803}, "formulas'_errors_in_%_of_r²SCAN's_distance": {"ZBL": 2.9, "Kr–C": -3.4, "Molière": 4.3}, "of_the_methods_but_Hartree–Fock": {"spread_in_%_of_r²SCAN's_distance": 0.5, "against_ZBL": "all stop the atoms closer together"}}, {"energy_eV": 3000, "distance_Å": {"r²SCAN": 0.568, "LDA": 0.567, "PBE0": 0.568, "ωB97M-V": 0.568, "Hartree–Fock": 0.569, "MP2": 0.569, "CCSD(T)": 0.569, "ZBL": 0.587, "Kr–C": 0.555, "Molière": 0.605}, "formulas'_errors_in_%_of_r²SCAN's_distance": {"ZBL": 3.4, "Kr–C": -2.3, "Molière": 6.4}, "of_the_methods_but_Hartree–Fock": {"spread_in_%_of_r²SCAN's_distance": 0.3, "against_ZBL": "all stop the atoms closer together"}}]}, "momentum_transfer_cross_section": {"about": "The classical scattering integral of 1 − cos θ over the impact area, at that energy in the centre-of-mass frame, by our own quadrature. A calculated curve counts only where it's positive, so the pair's attraction is left out. The nuclear stopping is the energy that the moving atom loses to one at rest, integrated over the impact area, and so is that area times half its loss in a head-on collision. It's for the elements' mean masses, and leaves out electronic stopping.", "values": [{"energy_eV": 100, "area_Å²": {"r²SCAN": 5.52, "LDA": 5.45, "PBE0": 5.53, "ωB97M-V": 5.54, "MP2": 5.55, "CCSD(T)": 5.58, "ZBL": 6.31, "Kr–C": 5.14, "Molière": 5.49}, "formulas'_errors_in_%_of_r²SCAN's_area": {"ZBL": 14.5, "Kr–C": -6.8, "Molière": -0.5}, "nuclear_stopping": {"Ba on Ir": {"energy_in_the_laboratory_eV": 171, "eV_Å²": {"r²SCAN": 460.0, "ZBL": 526.0}}, "Ir on Ba": {"energy_in_the_laboratory_eV": 240, "eV_Å²": {"r²SCAN": 644.0, "ZBL": 737.0}}}}, {"energy_eV": 300, "area_Å²": {"r²SCAN": 3.78, "LDA": 3.75, "PBE0": 3.78, "ωB97M-V": 3.79, "MP2": 3.8, "CCSD(T)": 3.81, "ZBL": 4.04, "Kr–C": 3.45, "Molière": 3.81}, "formulas'_errors_in_%_of_r²SCAN's_area": {"ZBL": 7.0, "Kr–C": -8.6, "Molière": 0.9}, "nuclear_stopping": {"Ba on Ir": {"energy_in_the_laboratory_eV": 514, "eV_Å²": {"r²SCAN": 945.0, "ZBL": 1010.0}}, "Ir on Ba": {"energy_in_the_laboratory_eV": 720, "eV_Å²": {"r²SCAN": 1320.0, "ZBL": 1410.0}}}}, {"energy_eV": 1000, "area_Å²": {"r²SCAN": 2.25, "LDA": 2.23, "PBE0": 2.25, "ωB97M-V": 2.25, "MP2": 2.26, "CCSD(T)": 2.26, "ZBL": 2.35, "Kr–C": 2.07, "Molière": 2.38}, "formulas'_errors_in_%_of_r²SCAN's_area": {"ZBL": 4.7, "Kr–C": -8.0, "Molière": 5.8}, "nuclear_stopping": {"Ba on Ir": {"energy_in_the_laboratory_eV": 1714, "eV_Å²": {"r²SCAN": 1870.0, "ZBL": 1960.0}}, "Ir on Ba": {"energy_in_the_laboratory_eV": 2400, "eV_Å²": {"r²SCAN": 2620.0, "ZBL": 2740.0}}}}, {"energy_eV": 3000, "area_Å²": {"r²SCAN": 1.27, "LDA": 1.26, "PBE0": 1.27, "ωB97M-V": 1.27, "MP2": 1.27, "CCSD(T)": 1.27, "ZBL": 1.34, "Kr–C": 1.19, "Molière": 1.41}, "formulas'_errors_in_%_of_r²SCAN's_area": {"ZBL": 5.8, "Kr–C": -5.9, "Molière": 11.3}, "nuclear_stopping": {"Ba on Ir": {"energy_in_the_laboratory_eV": 5143, "eV_Å²": {"r²SCAN": 3160.0, "ZBL": 3350.0}}, "Ir on Ba": {"energy_in_the_laboratory_eV": 7199, "eV_Å²": {"r²SCAN": 4430.0, "ZBL": 4690.0}}}}]}, "electronic_states": {"about": "In r²SCAN. The screening is the energy as a share of the bare nuclei's repulsion. The spin is the excess of electrons with one spin over those with the other, or 2S. Where S² is well over S(S + 1), the determinant mixes several spin states, and its spin needn't be the true ground state's. Other methods' spins are given where their lowest configuration's differs. A dipole is positive if the second atom's end is. The next configuration's energy is over the lowest's, and is given only where one that was run lies within 1 eV. It has to differ in its numbers of σ, π, δ or φ electrons, or of doubly filled orbitals.", "values": [{"distance_Å": 0.4, "screening": 0.0578, "electrons": "46 σ, 55 π, 24 δ, 8 φ", "spin": 1, "S²": 0.76, "highest_filled_level_eV": -3.88, "dipole_D": -4.8, "next_configuration_eV": 0.03, "starts_tried": 17}, {"distance_Å": 0.45, "screening": 0.0454, "electrons": "46 σ, 54 π, 25 δ, 8 φ", "spin": 3, "S²": 3.76, "highest_filled_level_eV": -3.94, "dipole_D": -4.11, "next_configuration_eV": 0.51, "starts_tried": 20}, {"distance_Å": 0.5, "screening": 0.0364, "electrons": "46 σ, 53 π, 26 δ, 8 φ", "spin": 3, "S²": 3.76, "highest_filled_level_eV": -3.36, "dipole_D": -1.88, "next_configuration_eV": 0.7, "starts_tried": 21}, {"distance_Å": 0.6, "screening": 0.0242, "electrons": "46 σ, 53 π, 26 δ, 8 φ", "spin": 3, "S²": 3.76, "highest_filled_level_eV": -3.66, "dipole_D": -2.42, "next_configuration_eV": 0.63, "starts_tried": 23}, {"distance_Å": 0.7, "screening": 0.0162, "electrons": "46 σ, 56 π, 26 δ, 5 φ", "spin": 3, "S²": 3.76, "highest_filled_level_eV": -3.62, "dipole_D": -3.4, "next_configuration_eV": 0.83, "starts_tried": 27}, {"distance_Å": 0.8, "screening": 0.0111, "electrons": "47 σ, 56 π, 26 δ, 4 φ", "spin": 3, "S²": 3.76, "highest_filled_level_eV": -2.09, "dipole_D": -0.55, "next_configuration_eV": 0.24, "starts_tried": 26}, {"distance_Å": 0.9, "screening": 0.00769, "electrons": "49 σ, 56 π, 24 δ, 4 φ", "spin": 1, "S²": 0.96, "highest_filled_level_eV": -2.77, "dipole_D": 0.9, "spin_in_other_methods": {"Hartree–Fock": 3}, "next_configuration_eV": 0.69, "starts_tried": 18}, {"distance_Å": 1.0, "screening": 0.00531, "electrons": "49 σ, 56 π, 24 δ, 4 φ", "spin": 1, "S²": 0.76, "highest_filled_level_eV": -2.78, "dipole_D": -0.93, "starts_tried": 11}, {"distance_Å": 1.1, "screening": 0.00363, "electrons": "49 σ, 56 π, 24 δ, 4 φ", "spin": 1, "S²": 0.76, "highest_filled_level_eV": -2.76, "dipole_D": -2.63, "starts_tried": 6}, {"distance_Å": 1.2, "screening": 0.00245, "electrons": "49 σ, 56 π, 24 δ, 4 φ", "spin": 1, "S²": 0.75, "highest_filled_level_eV": -2.76, "dipole_D": -3.75, "starts_tried": 6}, {"distance_Å": 1.3, "screening": 0.00163, "electrons": "49 σ, 56 π, 24 δ, 4 φ", "spin": 1, "S²": 0.75, "highest_filled_level_eV": -2.8, "dipole_D": -4.35, "starts_tried": 6}, {"distance_Å": 1.4, "screening": 0.00106, "electrons": "49 σ, 56 π, 24 δ, 4 φ", "spin": 1, "S²": 0.75, "highest_filled_level_eV": -2.87, "dipole_D": -4.7, "starts_tried": 6}, {"distance_Å": 1.5, "screening": 0.000662, "electrons": "49 σ, 56 π, 24 δ, 4 φ", "spin": 1, "S²": 0.76, "highest_filled_level_eV": -2.96, "dipole_D": -4.98, "starts_tried": 6}, {"distance_Å": 1.6, "screening": 0.000381, "electrons": "49 σ, 56 π, 24 δ, 4 φ", "spin": 1, "S²": 0.76, "highest_filled_level_eV": -3.06, "dipole_D": -5.26, "starts_tried": 6}, {"distance_Å": 1.8, "screening": 5.31e-05, "electrons": "49 σ, 56 π, 24 δ, 4 φ", "spin": 1, "S²": 0.76, "highest_filled_level_eV": -3.32, "dipole_D": -5.83, "starts_tried": 11}, {"distance_Å": 2.0, "screening": -8.97e-05, "electrons": "49 σ, 56 π, 24 δ, 4 φ", "spin": 1, "S²": 0.76, "highest_filled_level_eV": -3.65, "dipole_D": -6.43, "starts_tried": 14}, {"distance_Å": 2.2, "screening": -0.000137, "electrons": "49 σ, 56 π, 24 δ, 4 φ", "spin": 1, "S²": 0.76, "highest_filled_level_eV": -3.3, "dipole_D": -7.1, "next_configuration_eV": 0.19, "starts_tried": 17}]}, "convergence_with_the_basis": [{"distance_Å": 0.6, "r²SCAN_eV": {"double_zeta": 2551.4, "triple_zeta": 2501.3, "quadruple_zeta": 2485.6}, "triple_over_quadruple_in_%": 0.6}, {"distance_Å": 1.0, "r²SCAN_eV": {"double_zeta": 337.9, "triple_zeta": 329.6, "quadruple_zeta": 326.9}, "triple_over_quadruple_in_%": 0.8}, {"distance_Å": 1.5, "r²SCAN_eV": {"double_zeta": 28.52, "triple_zeta": 27.41, "quadruple_zeta": 27.03}, "triple_over_quadruple_in_%": 1.4}, {"distance_Å": 1.8, "r²SCAN_eV": {"double_zeta": 2.253, "triple_zeta": 1.831, "quadruple_zeta": 1.688}, "triple_over_quadruple_in_%": 8.5}], "against_VASP": {"about": "How close VASP's PAW files can come. These are other runs than those above: r²SCAN without spin and with Fermi smearing of 0.3 eV, for the pair and its atoms, so that both codes treat spin and occupations alike. The values are free energies. VASP had its PBE-made files, a cubic box of 11 Å and the stated cutoff. Its error is against PySCF with all electrons, and includes those of its frozen cores, its overlapping spheres, its cutoff and its box, and that of PySCF's basis. The box's reached 3.5% in tests with Cs, at 3 eV. VASP's error is given as a percentage only where the all-electron repulsion is over 3 eV. A null is a run that didn't converge or finish, as VASP's may not where its spheres overlap far.", "values": [{"distance_Å": 1.1, "all_electrons_eV": 204.0, "VASP_eV": {"Ba_sv and Ir at 400 eV": 173.3, "Ba_sv_GW and Ir_sv_GW at 900 eV": 198.7}, "error_in_%": {"Ba_sv and Ir at 400 eV": -15.1, "Ba_sv_GW and Ir_sv_GW at 900 eV": -2.6}}, {"distance_Å": 1.2, "all_electrons_eV": 126.2, "VASP_eV": {"Ba_sv and Ir at 400 eV": 121.9, "Ba_sv_GW and Ir_sv_GW at 900 eV": 126.8}, "error_in_%": {"Ba_sv and Ir at 400 eV": -3.4, "Ba_sv_GW and Ir_sv_GW at 900 eV": 0.4}}, {"distance_Å": 1.3, "all_electrons_eV": 77.47, "VASP_eV": {"Ba_sv and Ir at 400 eV": 85.03, "Ba_sv_GW and Ir_sv_GW at 900 eV": 79.1}, "error_in_%": {"Ba_sv and Ir at 400 eV": 9.8, "Ba_sv_GW and Ir_sv_GW at 900 eV": 2.1}}, {"distance_Å": 1.4, "all_electrons_eV": 46.63, "VASP_eV": {"Ba_sv and Ir at 400 eV": 57.59, "Ba_sv_GW and Ir_sv_GW at 900 eV": 47.9}, "error_in_%": {"Ba_sv and Ir at 400 eV": 23.5, "Ba_sv_GW and Ir_sv_GW at 900 eV": 2.7}}, {"distance_Å": 1.5, "all_electrons_eV": 26.95, "VASP_eV": {"Ba_sv and Ir at 400 eV": 37.17, "Ba_sv_GW and Ir_sv_GW at 900 eV": 27.67}, "error_in_%": {"Ba_sv and Ir at 400 eV": 38.0, "Ba_sv_GW and Ir_sv_GW at 900 eV": 2.7}}, {"distance_Å": 1.6, "all_electrons_eV": 14.35, "VASP_eV": {"Ba_sv and Ir at 400 eV": 22.51, "Ba_sv_GW and Ir_sv_GW at 900 eV": 14.67}, "error_in_%": {"Ba_sv and Ir at 400 eV": 56.9, "Ba_sv_GW and Ir_sv_GW at 900 eV": 2.3}}, {"distance_Å": 1.8, "all_electrons_eV": 1.377, "VASP_eV": {"Ba_sv and Ir at 400 eV": 5.676, "Ba_sv_GW and Ir_sv_GW at 900 eV": 1.422}}, {"distance_Å": 2.0, "all_electrons_eV": -3.296, "VASP_eV": {"Ba_sv and Ir at 400 eV": -1.196, "Ba_sv_GW and Ir_sv_GW at 900 eV": -3.272}}, {"distance_Å": 2.2, "all_electrons_eV": -4.657, "VASP_eV": {"Ba_sv and Ir at 400 eV": -3.622, "Ba_sv_GW and Ir_sv_GW at 900 eV": -4.626}}, {"distance_Å": 2.4, "all_electrons_eV": -4.913, "VASP_eV": {"Ba_sv and Ir at 400 eV": -4.389, "Ba_sv_GW and Ir_sv_GW at 900 eV": -4.875}}]}, "notes_on_the_results": {"doubts": ["At 0.6, 0.8, 0.9 Å a coupled-cluster amplitude is over 0.25, so one determinant describes the pair poorly, and MP2 and CCSD(T) are less sure there.", "At 1.8, 2 Å MP2 is over 1.5 eV and over 10% from CCSD(T), so its second order isn't enough there."]}, "run_times": ["a free atom's levels in PySCF, in r²SCAN and then Hartree–Fock, to choose its frozen core, 2 runs (1 atoms): 6 to 10 s each on 16 vCPUs (AMD EPYC).", "all-electron runs of a free atom in PySCF: a search of its configurations in r²SCAN, and then LDA, PBE0, ωB97M-V, Hartree–Fock, MP2 and CCSD(T), 2 runs (1 atoms): 113 to 340 s each on 16 vCPUs (AMD EPYC).", "all-electron runs of the pair at each distance in PySCF: a search of its configurations in r²SCAN, and then LDA, PBE0, ωB97M-V, Hartree–Fock, MP2 and CCSD(T) (2 atoms): 12,309 s on 32 vCPUs (Intel Xeon).", "a search of the pair's configurations, in all-electron Hartree–Fock in PySCF (2 atoms): 5,000 s on 32 vCPUs (Intel Xeon).", "all-electron runs of a free atom in PySCF, from each high-spin filling of its s and d orbitals: r²SCAN, LDA, PBE0, ωB97M-V, Hartree–Fock, MP2 and CCSD(T) (1 atoms): 779 s on 16 vCPUs (AMD EPYC).", "all-electron r²SCAN single points without spin in PySCF, of the pair and its atoms (2 atoms): 731 s on 16 vCPUs (AMD EPYC)."]}